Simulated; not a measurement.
{"formula": "NbS2Br2", "space_group": "P-1", "property": "band gap", "method": {"name": "HSE06, without phonons or spin–orbit coupling, but for the values that name the coupling", "program": "dft", "known_error": "We have no test on such crystals, and in our tests on other compounds of early transition metals HSE06 was usually wider than the measured gap, mostly an edge of absorption, by 0.4 to 1.0 eV."}, "notes": ["HSE06's band edges were sought on its k-mesh, at points where the ground state's bands lie at or near their edges, and where its own levels pointed to a narrower gap. So a place that symmetry doesn't fix is usually taken from those bands, and is only rough.", "Coordinates of k are in the reciprocal axes of the conventional cell."], "structure": {"cell": {"a": 6.562, "b": 6.569, "c": 7.264, "alpha": 89.91, "beta": 67.38, "gamma": 60.47}, "sites": [["Nb", "2i", 0.1269, 0.1244, 0.4991], ["S", "2i", 0.1466, 0.9406, 0.1879], ["S", "2i", 0.2009, 0.7604, 0.6344], ["Br", "2i", 0.2446, 0.4179, 0.2647], ["Br", "2i", 0.348, 0.1792, 0.7353]], "relaxed_in": "r²SCAN+rVV10", "starting_structure": "a calculated one from the Materials Project"}, "values": {"band_gap_eV": 2.43, "gap_type": "indirect", "valence_top_at": "near k = (0.35, 0.3, 0.5)", "conduction_bottom_at": "near k = (0.51, 0.48, 0.2)", "least_direct_gap_eV": 2.47, "least_direct_gap_at": "zone-boundary point k = (0.5, 0.5, 0.5)", "band_gap_with_spin_orbit_eV": 2.43}, "ground_state": {"method": "r²SCAN+rVV10", "program": "dft", "energy_above_hull_meV_per_atom": 0, "band_gap_eV": 1.69, "magnetic_order": "none"}, "notes_on_the_results": {"notes": ["Spin–orbit coupling doesn't change the gap in r²SCAN on this structure, and so is taken not to change HSE06's."]}, "run_times": {"this_property": ["HSE06 single point with band energies (10 atoms, 48 k-points, bands at 7 k-points): 25 s on 16 vCPUs (AMD EPYC).", "r²SCAN single point (10 atoms, 48 k-points): 8 s on 4 vCPUs (AMD EPYC).", "r²SCAN single point (10 atoms, 180 k-points): 9 s on 16 vCPUs (AMD EPYC).", "r²SCAN single point with band energies (10 atoms, 48 k-points, bands at 190 k-points): 9 s on 16 vCPUs (AMD EPYC).", "r²SCAN single point with band energies, 2 runs (10 atoms, 48 k-points): 11 s (bands at 30 k-points) and 15 s (bands at 60 k-points) on 4 vCPUs (AMD EPYC).", "r²SCAN+SOC single point with band energies (10 atoms, 48 k-points, with a search for the band edges over many further k-points): 14 s on 16 vCPUs (AMD EPYC).", "Together these used 17 vCPU-minutes.", "Of these, the runs added for a study of the band edges with spin–orbit coupling (methods run: r²SCAN, r²SCAN+SOC) used 11 vCPU-minutes.", "A calculation may also rest on runs that weren't added for it."]}}